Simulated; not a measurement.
{"formula": "MnSnO4", "space_group": "Cmmm", "property": "band gap and magnetic moments under pressure", "method": {"name": "r²SCAN+U (U = 1.7 eV on Mn), from cells of slightly less and more volume with the shape and atoms relaxed, at 0 K", "program": "dft", "known_error": "In our tests of r²SCAN on nine mostly stiff crystals without moments, the gap's dE/d ln V was on average 1.0 eV from the measured one and its dE/dP 7 meV per GPa, though a soft crystal's error per GPa can be many times that, and those tests say nothing of a magnet's slopes."}, "notes": ["The slopes leave out spin–orbit coupling, which can change them.", "The remaining notes are on the crystal's structure and ground state.", "In our tests on oxides, the gap in r²SCAN with a U missed measured ones by 0.5 eV on average, and was about as often too wide as too narrow.", "r²SCAN+U can choose the wrong magnetic order, or give one to a crystal that really has none."], "values": {"gap_slope_with_pressure_meV_per_GPa": 35.8, "gap_slope_with_log_volume_eV": -7.82, "least_direct_gap_slope_with_log_volume_eV": -7.53, "log_moment_slope_with_log_volume": 0.56, "hydrostatic_bulk_modulus_GPa": 218}, "structure": {"cell": {"a": 6.43, "b": 6.527, "c": 3.059}, "sites": [["Mn", "2a", 0, 0, 0], ["Sn", "2c", 0.5, 0, 0.5], ["O", "4g", 0.2937, 0, 0], ["O", "4j", 0, 0.1817, 0.5]], "relaxed_in": "r²SCAN+U (U = 1.7 eV on Mn)", "starting_structure": "a calculated one, made by putting other elements into a structure from the Materials Project or the Crystallography Open Database and relaxing it with the learned potential PET-OMat"}, "ground_state": {"method": "r²SCAN+U", "program": "dft", "energy_above_hull_meV_per_atom": 57, "band_gap_eV": 1.2, "band_gap_with_spin_orbit_eV": 1.2, "magnetic_order": "antiferromagnetic"}, "notes_on_the_results": {"notes": ["With 2% less and more volume (steps of 0.02 in ln V), and the shape and atoms relaxed, in the same magnetic order, the pressure changes by +4.59 and −4.15 GPa, which is a bulk modulus of 218 GPa. Each 1% of volume changes a by 0.35%, b by 0.42% and c by 0.23%.", "The r²SCAN+U gap changes by +159 meV when squeezed and by −153 meV when stretched, so dE/d ln V is −7.82 eV and dE/dP is 35.8 meV per GPa.", "The least direct gap changes by +151 meV when squeezed and by −150 meV when stretched, so its dE/d ln V is −7.53 eV and its dE/dP is 34.4 meV per GPa.", "The integral of the spin density's size, which is 0.57 μB per atom, changes by −1.06% when squeezed and by +1.17% when stretched, so d ln m/d ln V is 0.56.", "The remaining notes are on the crystal's structure and ground state.", "The crystal lies 57 meV per atom above another structure of this formula, one from our own calculations in space group Pbcn."]}, "run_times": {"this_property": ["r²SCAN+U relaxation in a fixed cell, 7 runs (12 atoms, 288 k-points, spin-polarised): from 12 s (2 steps) to 22 s (4 steps) on 16 vCPUs (AMD EPYC), summing to 1.8 min.", "r²SCAN+U single point with band energies, 3 runs (12 atoms, 288 k-points, bands at 69 k-points, spin-polarised): 11 to 15 s each on 16 vCPUs (AMD EPYC), summing to 38 s.", "Together these used 39 vCPU-minutes."]}}